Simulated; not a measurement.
{"property": "capture of carriers at a defect's level", "host": "monoclinic ZrO₂", "formula": "ZrO2", "space_group": "P2_1/c", "defect": "a vacancy of O", "symbol": "v_O", "level": "(+1/0)", "lies_on": "site 1 of O's 2 kinds (4 Zr at a mean 2.21 Å in the crystal)", "method": "Every value is calculated by DFT, and not measured, in our plane-wave PAW DFT code. Each is under its method's name: the screened hybrid HSE06; DD-r²SCAN, which is r²SCAN with a share of 1/ε∞ = 0.206 of unscreened exact exchange; the middle-range hybrid HISS; or plain r²SCAN, whose gap is too narrow. The cell has 144 sites, on r²SCAN's lattice, with one mean-value k-point and smooth cutoffs centred on 510 eV (HSE06 and HISS) and 540 eV (DD-r²SCAN and r²SCAN). Each charge's start came from a search of many sites, shapes and spins in r²SCAN and HSE06, on an earlier build. HSE06 relaxed those starts. To find two states that a downhill path joins, one charge's structure is then given the other charge and relaxed. Each method relaxed both states at those spins, and followed each along the line through the minima, with closed shells kept unpolarised. Lower electronic states were searched for at both minima's structures, and not at the other points. The points take a looser SCF tolerance than the default, which moved a test's energy by under 0.2 meV. Where the carrier leaves its orbital on the defect, the difference of the two curves is extended as a straight line. Levels have Kumagai and Oba's correction (Phys. Rev. B 89, 195205), and count from that method's own band edges. The ions beyond the cell are added, as a second vibration that a point charge displaces, to the relaxation energies, Huang–Rhys factors, light, barriers and cross-sections. Cross-sections follow Alkauskas, Yan and Van de Walle (Phys. Rev. B 90, 075202), on each method's anharmonic curves. All take HSE06's electron–phonon coupling with the bands within 26 meV of the edge, uncorrected for the cell's charge, and a point charge's Sommerfeld factor at HSE06's harmonic mean mass. That analysis is by our own code. There is no spin–orbit coupling, dispersion term, vibrational entropy or narrowing of the gap by vibrations.", "lab_check": {"result": "This kind missed most of the marks that were set before it was compared with measurements. Only its levels passed. The figures are HSE06's, mostly for Si, Ge and GaN, and no gate oxide or silicon nitride was checked.", "levels": "Passed in HSE06 and DD-r²SCAN, and missed in the other two. 55 of 57 were found, and missed by 0.13 eV on average (10% of the gap), and by up to 0.67. DD-r²SCAN's missed by 0.13, HISS's by 0.18 and r²SCAN's by 0.28. Differences within a host missed by 0.14 eV, which is 90% of their mean size, though those over 0.2 eV had the right sign in 93% of pairs. The only three in oxides (Ga₂O₃ and ZnO) were all about 0.4 eV too shallow (34 to 71% of their depth). HSE06's gaps of GaN and AlN are 8% too narrow, and the other hybrids' 5 to 16% too wide. Oxides' gaps may be further off.", "relaxation_energies": "Missed. 20 were too large by 0.17 eV on average (53% of the measured mean), as an offset and not a factor, and the other hybrids' were larger still. In GaN about 0.07 eV of that comes from how the measured ones are defined. Changes within a host were good to 28%, and those over 0.1 eV had the right sign in 96% of pairs. Ten phonon energies were 37% too low, largely as they leave out the ions beyond the cell.", "light": "Missed. All 16 energies were too low, by 0.45 eV on average (17%; DD-r²SCAN's missed by 12% and HISS's by 11%) and by up to 1.3 in ZnO, though changes over 0.2 eV within a host all had the right sign. Ten widths in GaN were within 11% on average, but their order was unreliable.", "cross_sections": "Missed badly. 30 of 44 got a value. The 16 that release under three times their relaxation energy were off by a median factor of 10, and by up to 10⁵. The other 14 were off by a median factor of about 6,000, and by up to 10¹⁰ or more, nearly all too low, as were all 7 at attractive centres.", "barriers": "Missed. The cross-sections' own had a value for only 11, which missed by 0.02 eV on average, or as much as their size. Of the 16 classical barriers on the curves, 8 were under 0.1 eV, and the rest were 0.12 to 2.3 eV. So a high barrier or a small cross-section here doesn't show that the real capture is slow."}, "known_error": "A random sample, of 69 levels of 25 defects, was repeated in HSE06 in a cell about twice as large, at one k-point. In gaps over 2 eV the levels moved by 0.3% of the gap on average, the relaxation energies by 1.5% of their mean and the barriers by 5% of theirs. In narrower gaps those were 1.3%, 7% and 27%, the last mostly in a few cases. Cross-sections typically moved under twofold, but at worst by over 10⁵ (in Ge). By the later, fuller set of those repeats, about one in nine distances between the minima, and one in seven Huang–Rhys factors, moved by 10% or more. Searching 26 crossings in all coordinates changed their barriers by about 20% of their mean, and lowered 5 by over 0.1 eV. In a small cell, VASP's HSE06 repeated 172 sums of the two relaxation energies to 0.3% of their mean in the wider gaps, and to 0.5% in the narrower. In one more it ended in another electronic state, and was 55% higher. A barrier that rests on an extended curve is rough. Searching 61 defects again, with three times the random moves, found a lower state at 7 of their 183 stable charges (4%).", "definitions": "Q is the mass-weighted distance along the straight line from the higher charge's minimum (x = 0) to the lower's (x = 1). A charge's relaxation energy is its energy at the other's structure above its own minimum. Its phonon energy is from the cell's curvature along Q about that minimum, and its Huang–Rhys factor counts the phonons in its relaxation. A barrier on the curves is the least classical energy at which the two states meet, with the carrier at its band's edge. Tunnelling or a crossing off the line can make a real activation energy far lower, and a repulsive centre's field adds to it. Marcus's is (released − λ)²/4λ, for the mean relaxation energy λ, where the two are within twofold. A capture is inverted if it releases more than the final charge's relaxation energy. Light's energies are vertical ones, between the level and that band's edge. They're given where they lie in the gap and both charges keep the carrier on the defect, and don't show that it glows. A width is at half height, for a Gaussian. It takes one vibration along the line for all those in the cell, and so is narrower than they would give wherever soft and stiff ones both take part. A cross-section is for direct capture by many phonons alone, into one final structure, and is the coefficient over √(3kT/m), with the density-of-states mass. It leaves out capture through excited or hydrogen-like states, other vibrations, Auger capture and light, so a real one can be far larger. The carrier is taken to be in its band, though many oxides trap holes by themselves. A host's atom between the sites, with an empty site beside it, has sometimes just swung aside by about 1 Å, with its bonds whole. A small v is a vacancy.", "notes_with_values_in_HSE06_unless_they_name_another_method": ["In this host HSE06 traps a hole with no defect, about 0.18 eV from its band's edge. So a defect binds one only by as much as its level is deeper than that.", "Some of these results are doubtful; see the notes after them."], "band_gap_eV": {"HSE06": 5.29, "DD-r²SCAN": 6.01, "HISS": 6.14, "r²SCAN": 4.15}, "level_above_valence_band_eV": {"HSE06": 3.69, "DD-r²SCAN": 4.1, "HISS": 4.33, "r²SCAN": 2.93}, "distance_between_the_minima_u½Å": {"HSE06": 2.06, "DD-r²SCAN": 2.03, "HISS": 2.06, "r²SCAN": 1.97}, "longest_move_of_an_atom_Å": {"HSE06": 0.1, "DD-r²SCAN": 0.1, "HISS": 0.1, "r²SCAN": 0.09}, "part_of_each_relaxation_energy_from_ions_beyond_the_cell_eV": 0.27, "states": [{"charge": 1, "net_spin_μB": 1, "structure_in_HSE06": "A 4-fold site of O is empty.", "relaxation_energy_eV": {"HSE06": 0.9, "DD-r²SCAN": 0.91, "HISS": 0.96, "r²SCAN": 0.83}, "phonon_energy_meV": {"HSE06": 35, "DD-r²SCAN": 36, "HISS": 36, "r²SCAN": 34}, "Huang_Rhys_factor": {"HSE06": 21.0, "DD-r²SCAN": 21.0, "HISS": 22.0, "r²SCAN": 19.0}}, {"charge": 0, "net_spin_μB": 0, "structure_in_HSE06": "A 4-fold site of O is empty.", "relaxation_energy_eV": {"HSE06": 0.89, "DD-r²SCAN": 0.9, "HISS": 0.95, "r²SCAN": 0.81}, "phonon_energy_meV": {"HSE06": 36, "DD-r²SCAN": 36, "HISS": 37, "r²SCAN": 35}, "Huang_Rhys_factor": {"HSE06": 20.0, "DD-r²SCAN": 20.0, "HISS": 21.0, "r²SCAN": 19.0}}], "electron_capture": {"reaction": "v_O(+1) + e⁻ → v_O(0)", "centre": "attractive", "energy_released_eV": {"HSE06": 1.6, "DD-r²SCAN": 1.91, "HISS": 1.81, "r²SCAN": 1.22}, "barrier_on_the_curves_eV": {"r²SCAN": 0.06}, "Marcus's_barrier_eV": {"HSE06": 0.14, "DD-r²SCAN": 0.28, "HISS": 0.19, "r²SCAN": 0.05}, "emitted_light_eV": {"HSE06": 0.71, "DD-r²SCAN": 1.01, "HISS": 0.86, "r²SCAN": 0.41}, "its_width_at_0_K_eV": {"HSE06": 0.49, "DD-r²SCAN": 0.5, "HISS": 0.51}, "absorbed_light_that_frees_the_carrier_eV": {"HSE06": 2.5, "DD-r²SCAN": 2.82, "HISS": 2.77, "r²SCAN": 2.05}, "doubts_on_the_cross_section": "An attractive centre often captures much faster through its hydrogen-like states. A value over 1.4e-14 cm² passes what s-wave scattering allows at 300 K, so it only shows that the capture is very fast.", "direct_multiphonon_cross_section_at_300_K_cm²": {"HSE06": 3.1e-15, "DD-r²SCAN": 1.4e-16, "HISS": 9.2e-16, "r²SCAN": 2.6e-14}, "its_range_among_the_hybrids_in_decades": 1.3, "in_HSE06": {"coupling_eV_per_u½Å": 0.024, "coupling_taken_at": "v_O(0)", "Sommerfeld_factor_at_300_K": 9.7, "coefficient_at_300_K_cm³_per_s": 2.1e-08, "cross_section_cm²": {"150 K": 3.1e-15, "450 K": 4e-15}, "its_activation_energy_near_300_K_eV": 0.01}}, "hole_capture": {"reaction": "v_O(0) + h⁺ → v_O(+1)", "centre": "neutral", "energy_released_eV": {"HSE06": 3.69, "DD-r²SCAN": 4.1, "HISS": 4.33, "r²SCAN": 2.93}, "barrier_on_the_curves_eV": {"DD-r²SCAN": "over 2.5", "HISS": "over 2.5"}, "Marcus's_barrier_eV": {"HSE06": 2.2, "DD-r²SCAN": "over 2.5", "HISS": "over 2.5", "r²SCAN": 1.36}, "emitted_light_eV": {"HSE06": 2.79, "DD-r²SCAN": 3.19, "HISS": 3.36, "r²SCAN": 2.1}, "its_width_at_0_K_eV": {"HSE06": 0.5, "DD-r²SCAN": 0.51, "HISS": 0.52, "r²SCAN": 0.49}, "absorbed_light_that_frees_the_carrier_eV": {"HSE06": 4.58, "DD-r²SCAN": 5.0, "HISS": 5.28, "r²SCAN": 3.74}, "doubts_on_the_cross_section": "In HSE06 the capture releases over three times its relaxation energy, where one vibration gives far too little, and other routes usually take over.", "direct_multiphonon_cross_section_at_300_K_cm²": {"HSE06": "under 1e-24", "DD-r²SCAN": "under 1e-24", "HISS": "under 1e-24", "r²SCAN": "under 1e-24"}, "in_HSE06": {"coupling_eV_per_u½Å": 0.006, "coupling_taken_at": "v_O(+1)", "Sommerfeld_factor_at_300_K": 1.0}}, "agreement_between_methods": {"the_level_lies": {"in the gap's upper half": "HSE06, DD-r²SCAN, HISS and r²SCAN"}, "the_lower_barrier_on_the_curves_is": {"the electron's": "HSE06, DD-r²SCAN, HISS and r²SCAN"}, "the_electron's_capture_is": {"inverted": "HSE06, DD-r²SCAN, HISS and r²SCAN"}, "the_hole's_capture_is": {"inverted": "HSE06, DD-r²SCAN, HISS and r²SCAN"}, "range_of_λ_among_the_hybrids_as_percent_of_its_mean": 7}, "atoms_in_HSE06": {"orbital_that_takes_the_carrier": "By Löwdin's projections at x = 0.5 and one k-point, which can make like atoms differ, it has 26% on Zr1 (mostly d), 22% on Zr2 (mostly d), 18% on Zr3 (mostly d) and 13% on Zr4 (mostly d), and 2% on the half of the atoms that is furthest from the defect.", "bonds_and_near_distances_that_change_most_Å_from_+1_to_0": ["Zr3–Zr2 3.746 → 3.576", "Zr1–Zr2 3.605 → 3.460", "Zr3–Zr1 3.567 → 3.423", "Zr2–O8 2.074 → 2.153", "O1–Zr6 2.429 → 2.350", "Zr1–O7 2.021 → 2.098", "Zr5–O2 2.140 → 2.077", "Zr4–O9 1.984 → 2.041", "Zr3–O6 2.247 → 2.302"], "shortest_distances_between_a_vacancy's_neighbours_Å": ["Zr–Zr 3.57 → 3.42 (3.44 in the perfect crystal)", "Zr–Zr 3.60 → 3.46 (3.47 in the perfect crystal)", "Zr–Zr 3.63 → 3.50 (3.47 in the perfect crystal)", "Zr–Zr 3.65 → 3.52 (3.49 in the perfect crystal)", "Zr–Zr 3.75 → 3.58 (3.57 in the perfect crystal)", "Zr–Zr 4.23 → 4.09 (4.05 in the perfect crystal)"], "columns": "atom | place at x = 0, in Å from the defect's middle | move to x = 1, in Å | moments at x = 0 and 1, in μB | Bader charges likewise", "nearest_atoms": ["Zr1 | -1.64 -1.16 1.03 | 0.06 0.05 -0.03 | 0.25 0.00 | 2.39 2.08", "Zr2 | 0.70 1.55 1.49 | -0.04 -0.04 -0.07 | 0.21 0.00 | 2.58 2.48", "Zr3 | -1.21 1.09 -1.70 | 0.04 -0.04 0.07 | 0.14 0.00 | 2.66 2.51", "Zr4 | 1.16 -1.63 -1.26 | -0.05 0.05 0.03 | 0.13 0.00 | 2.64 2.59", "O1 | -0.41 2.38 -0.21 | -0.02 0.09 -0.01 | 0.03 0.00 | -1.43 -1.42", "O2 | -2.25 -0.44 -0.86 | -0.07 -0.01 -0.03 | 0.04 0.00 | -1.38 -1.36", "O3 | 0.39 -0.08 -2.52 | 0.02 0.01 -0.04 | 0.02 0.00 | -1.42 -1.41", "O4 | -0.43 -0.07 2.57 | 0.00 0.00 0.03 | 0.02 0.00 | -1.43 -1.41", "O5 | -0.45 -2.62 -0.24 | -0.01 -0.04 0.00 | 0.02 0.00 | -1.41 -1.41", "O6 | -0.04 2.62 -2.87 | 0.01 0.00 0.00 | 0.00 0.00 | -1.39 -1.39", "O7 | -3.31 -2.25 0.69 | 0.01 -0.01 -0.02 | 0.01 0.00 | -1.33 -1.34", "O9 | 2.32 -3.07 -1.98 | -0.02 0.00 0.02 | 0.01 0.00 | -1.32 -1.33", "Zr5 | -4.05 -1.56 -1.22 | 0.00 -0.01 0.01 | 0.01 0.00 | 2.74 2.73", "Zr6 | -1.60 4.11 1.00 | 0.01 0.00 -0.01 | 0.00 0.00 | 2.73 2.73"]}, "curves_in_HSE06": {"columns": "x | Q in u½Å | the cell's energy in eV above its own minimum, of v_O(+1) | of v_O(0). Brackets mark a point that the curve leaves out, as one charge's electrons are changing their state there or before it, and a dash one that wasn't obtained.", "points": ["-2.11 | -4.33 | 2.342 | –", "-1.53 | -3.14 | 1.390 | (3.146)", "-0.99 | -2.04 | 0.595 | (2.234)", "-0.47 | -0.97 | 0.138 | 1.298", "0.00 | 0.00 | 0.000 | 0.616", "0.25 | 0.51 | 0.039 | 0.351", "0.50 | 1.03 | 0.156 | 0.158", "0.75 | 1.54 | 0.353 | 0.040", "1.00 | 2.06 | 0.630 | 0.000", "1.47 | 3.02 | 1.367 | 0.145", "1.95 | 4.02 | 2.430 | 0.606", "2.44 | 5.02 | 3.811 | 1.406", "2.94 | 6.06 | 5.575 | 2.606"]}, "host_crystal": {"primitive_cell_Å": ["5.1534 0.0000 -0.0098", "0.0000 5.2249 0.0000", "-0.8617 0.0000 5.2606"], "supercell_matrix": [[-1, -2, -1], [1, -2, 1], [-2, 1, 1]], "nearest_image_Å": 12.5, "means_over_directions_in_r²SCAN": {"optical_permittivity": 4.86, "static_permittivity": 20.1, "mean_longitudinal_optical_phonon_meV": 87}, "masses_of_one_band_and_valley_in_HSE06": {"electron": {"density_of_states": 3.1, "harmonic_mean": 1.4}, "hole": {"density_of_states": 3.3, "harmonic_mean": 2.6}}}, "notes_on_the_results": {"notes_with_values_in_HSE06_unless_they_name_another_method": ["This v_O(+1) lies 0.37 eV above the lowest that was found at that charge, which lies on site 2 of O's 2 kinds (3 Zr at a mean 2.09 Å in the crystal). The level between the two charges' lowest states, which needs a change of site, is at 4.06 eV from the valence band's edge."]}, "run_times": ["HSE06 relaxation and search for lower electronic states in our DFT code, 4 runs (143 atoms): 19 to 31 s each on one H200.", "HSE06 in our DFT code: both charges' relaxations, the points of both curves, and the searches for lower electronic states (143 atoms): 192 s on one H200.", "HSE06 relaxation of the perfect supercell, and band edges in the primitive cell, in our DFT code (144 atoms): 16 s on one H200.", "HSE06 electron–phonon couplings with the band edges in our DFT code (143 atoms): 121 s on one H200.", "DD-r²SCAN in our DFT code: both charges' relaxations, the points of both curves, and the searches for lower electronic states (143 atoms): 244 s on one H200.", "DD-r²SCAN relaxation of the perfect supercell, and band edges in the primitive cell, in our DFT code (144 atoms): 24 s on one H200.", "HISS in our DFT code: both charges' relaxations, the points of both curves, and the searches for lower electronic states (143 atoms): 298 s on one H200.", "HISS relaxation of the perfect supercell, and band edges in the primitive cell, in our DFT code (144 atoms): 33 s on one H200.", "r²SCAN in our DFT code: both charges' relaxations, the points of both curves, and the searches for lower electronic states (143 atoms): 732 s on 32 vCPUs (AMD EPYC).", "r²SCAN relaxation of the perfect supercell, and band edges in the primitive cell, in our DFT code (144 atoms): 12 s on 32 vCPUs (AMD EPYC)."]}